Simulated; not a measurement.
{"formula": "Zr4AuGaC2", "space_group": "P-6m2", "property": "plasma frequency and Fermi velocity", "method": {"name": "r²SCAN", "program": "The DFT code and BoltzTraP2 26.3.1", "known_error": "In our tests on 28 metals, its plasma frequencies missed the measured ones by 13% in the median and were mostly too high, most of all in the magnets Fe and FeSn, at 1.7 and 2.6 times the measured."}, "notes": ["BoltzTraP2 interpolated the bands from 882 irreducible k-points. The sums over the Fermi surface are at 300 K, without spin–orbit coupling. The plasma frequency is Drude's, unscreened. All electrons are taken to have one mean free path λ, which isn't calculated. Correlations that make electrons heavier are left out."], "values": {"plasma_frequency_eV": 3.72, "rms_fermi_velocity_1e5_m_per_s": 3.78, "resistivity_times_mean_free_path_1e-16_ohm_m2": 15.1, "lowest_plasma_frequency_eV": 2.28, "highest_plasma_frequency_eV": 4.26, "resistivity_times_mean_free_path_along_best_axis_1e-16_ohm_m2": 11.8, "resistivity_times_mean_free_path_along_worst_axis_1e-16_ohm_m2": 34.1}, "structure": {"cell": {"a": 3.333, "c": 14.132}, "sites": [["Zr", "2g", 0, 0, 0.3399], ["Zr", "2h", "1/3", "2/3", 0.1587], ["Au", "1a", 0, 0, 0], ["Ga", "1d", "1/3", "2/3", 0.5], ["C", "2i", "2/3", "1/3", 0.2507]], "relaxed_in": "r²SCAN", "starting_structure": "a calculated one from the Open Quantum Materials Database"}, "ground_state": {"method": "r²SCAN", "program": "dft", "energy_above_hull_meV_per_atom": 59, "magnetic_order": "none"}, "notes_on_the_results": {"notes": ["The plasma frequency is 4.26 eV in the ab plane and 2.28 along c, with a root mean square of 3.72. On their own k-mesh, these sums have 0.63 states per eV and atom at the Fermi level.", "The resistivity times λ is 11.8 × 10⁻¹⁶ Ω m² in the ab plane and 34.1 along c, with a harmonic mean of 15.1."]}, "run_times": {"this_property": ["r²SCAN single point with band energies, 2 runs (8 atoms, 432 k-points): 18 s (bands at 72 k-points) and 23 s (bands at 132 k-points) on 4 vCPUs (AMD EPYC).", "r²SCAN single point with band energies, 5 runs (8 atoms, 432 k-points): from 9 s (bands at 320 k-points) to 22 s (bands at 882 k-points) on 16 vCPUs (AMD EPYC), summing to 84 s.", "BoltzTraP2, band interpolation and Boltzmann transport, 4 runs (8 atoms, 5 bands): from 3 s (72 irreducible k-points) to 8 s (882 irreducible k-points) on 4 vCPUs (AMD EPYC), summing to 20 s.", "Together these used 26 vCPU-minutes."]}}